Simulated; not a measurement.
{"fragment": "SiClCH2CHCH2", "formula": "SiC3H5Cl", "face": "NiSi(010)", "about": "Part of a network of reactions for the thermal atomic layer deposition of NiSi on itself. The slab was cut from the crystal at rev-vdW-DF2's lattice (a = 5.156, b = 3.364, c = 5.600 Å), and is 6.7 Å thick, with its lowest 40% of atoms held and Ni and Si outermost. In rev-vdW-DF2 its surface energy is 16% above that of the lowest face that was tried, (111), at chemical potentials midway between those of the film's equilibria with its two neighbouring solids. In rev-vdW-DF2's tests of this slab with Cl, CO and an adatom, a finer k-mesh than the energies' moved an energy of adsorption by up to 0.01 eV (0.9%), a wider cell (where the site was the same) by 0.05 eV (3.9%), and more held layers by 0.03 eV (2.3%), where the percentages are of those energies' mean size. Large adsorbates in the wide cell also shift the top atoms sideways, by up to 0.5 Å, which those tests don't cover. ", "method": "Plane-wave PAW DFT. rev-vdW-DF2 made the structures and vibrations, from starts that learned potentials proposed, and r²SCAN+rVV10, optB88-vdW and RPBE are single points on those structures. optB88-vdW is close kin to rev-vdW-DF2, so their agreement shows little, and RPBE has no dispersion, so it binds large fragments too weakly. A star marks what is adsorbed. Each fragment is alone in its cell on a clean face, where a film that grows is crowded and rough. Energies are electronic, with no zero-point energy unless they say so. The slab is Ni40Si40, with its lowest 32 atoms held, in a cell of 1.16 nm² by 22.5 Å, with a dipole correction. Its k-mesh is 2×2 shifted for structures and 3×3 shifted for energies, which are extrapolated from a Gaussian smearing of 0.2 eV. Each energy had a search for lower electronic states. rev-vdW-DF2's also tested for a magnet, and the other methods have spin only where it found one. Free molecules and solids were relaxed in rev-vdW-DF2 too, in cells and meshes of their own, and each method has one cutoff for them and the slab. Atoms count as bonded within 1.22 times the sum of their covalent radii plus 0.1 Å, and hollows of different stacking aren't told apart. Wavenumbers are with the slab held still, so by the reduced mass the stretch of a bond to one of its atoms is too low, by up to about half where that atom is much the lighter.", "search": "The learned potential PET-MAD relaxed 112 starts, which were made by docking it at random sites. It then tried 96 changes to the lowest. Another learned potential relaxed 144 more starts. DFT relaxed 5 of the proposed structures.", "known_errors": ["Against 9 binding energies of H, O and small molecules on Ru, Rh and Ir, derived from measurements, the mean absolute error was 0.33 eV (29% of the mean size) in rev-vdW-DF2, 0.49 (43%) in r²SCAN+rVV10, 0.33 (29%) in optB88-vdW and 0.29 (25%) in RPBE. In rev-vdW-DF2, all of them were too strong. RPBE's error is mostly that of NH₃ and two alkanes, which it binds too weakly or not at all. In rev-vdW-DF2, 7 differences between them of over 0.2 eV (0.61 on average) were 25% off, and 100% had the right sign. So rev-vdW-DF2 missed our pass mark (0.2 eV and 25%, with differences under 50% off and 85% right in sign). Trends between faces are barely tested. No measured case had a halogen, a precursor or a large ligand, or was on Mo or a compound.", "A random 75 early fragments were searched again, about three times as hard and from another seed. In rev-vdW-DF2 that found a state over 0.1 eV lower (3% of a mean formation energy) in 6 of them, by at most 0.8 eV. The larger ones among them had had about 50 to 65 starts on PET-MAD, where later ones have 112."], "first_starts_that_became_something_else_on_PET-MAD": {"SiCH2CHCH2* + Cl*": 14, "cyclo[CH(CH2)CH2SiCl]*": 4, "[Cl][Si]12[CH2][CH]1[CH2]2*": 3}, "formation_energy_eV": {"reaction": "3 CH4(g) + SiH4(g) + HCl(g) → SiClCH2CHCH2* + 6 H2(g)", "rev-vdW-DF2": -0.23, "r²SCAN+rVV10": -0.26, "optB88-vdW": -0.18, "RPBE": 1.42, "range": "1.68 eV, 322% of their mean size (0.08 eV without RPBE)", "signs": "differ, but only by RPBE's"}, "in_rev-vdW-DF2": {"bonded": "C to 1 Si (×2); Si to 1 Ni and 2 Si", "bonds_to_the_slab_Å": {"C1–Si(s)": [1.95], "C4–Si(s)": [1.93], "Si9–Ni(s)": [2.32], "Si9–Si(s)": [2.43, 2.78]}, "own_bonds_Å": {"C1–C4": 1.54, "C4–C6": 1.53, "C6–Si9": 1.93, "Si9–Cl10": 2.11}, "bader_charge_e": -1.1, "bader_charges_e": {"C1": -0.61, "C4": -0.6, "C6": -0.62, "Si9": 1.43, "Cl10": -0.75}, "work_function_eV": {"clean": 5.01, "with_it": 4.93}, "d_band_centre_of_the_bonded_atoms_when_clean_eV": -1.77, "largest_move_of_a_slab_atom_Å": 0.18, "poses_and_their_eV_above_it_on_the_structures_mesh": [["C to 1 Si (×2); Si to 1 Ni and 2 Si", 0.0], ["C to 1 Si (×2); Si to 1 Ni and 2 Si", 0.04], ["C to 1 Si (×2); Si to 2 Ni and 1 Si", 0.04], ["C to 1 Si (×2); Si to 2 Ni and 1 Si", 0.15]], "structure_Å": "C1 0.00 0.00 1.76; H2 -0.68 -0.23 2.59; H3 0.97 -0.49 1.95; C4 0.15 1.52 1.55; H5 -0.86 1.91 1.26; C6 0.67 2.45 2.65; H7 -0.07 2.62 3.46; H8 1.60 2.08 3.10; Si9 1.06 4.07 1.69; Cl10 1.40 5.55 3.15; Si(s) -0.82 -0.57 0.08; Si(s) 1.24 1.87 0.00; Si(s) -0.75 4.58 0.15; Ni(s) 2.63 3.67 0.03"}, "run_times": ["a search for a fragment's poses with the learned potential PET-MAD (90 atoms): 570 s on 16 vCPUs (Intel Xeon).", "relaxations with a learned potential, and not DFT (90 atoms): 28 s on one shared H100.", "rev-vdW-DF2 relaxation of a slab, 6 runs (80 to 90 atoms): 40 to 331 s each on 16 vCPUs (AMD EPYC, Intel Xeon).", "rev-vdW-DF2 single point on a slab, with a search for lower electronic states, 4 runs (80 to 90 atoms): 25 to 887 s each on 16 vCPUs (AMD EPYC, Intel Xeon).", "r²SCAN+rVV10 single point on a slab, with a search for lower electronic states, 2 runs (80 to 90 atoms): 197 to 243 s each on 16 vCPUs (AMD EPYC, Intel Xeon).", "optB88-vdW single point on a slab, with a search for lower electronic states, 2 runs (80 to 90 atoms): 41 to 48 s each on 16 vCPUs (AMD EPYC, Intel Xeon).", "RPBE single point on a slab, with a search for lower electronic states, 2 runs (80 to 90 atoms): 28 to 41 s each on 16 vCPUs (AMD EPYC).", "rev-vdW-DF2 force constants of an adsorbate by finite differences in the DFT code, 2 runs (90 atoms): 627 to 634 s each on 16 vCPUs (AMD EPYC)."]}